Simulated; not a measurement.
{"formula": "Pd3Pt", "space_group": "I4/mmm", "property": "electric field gradients and quadrupole couplings", "method": {"name": "r²SCAN", "program": "our DFT code", "known_error": "These runs use our DFT code's usual PAW data, as the ground state did."}, "notes": ["The gradients are for atoms at rest. Vzz is the tensor's principal value of largest size. A coupling is the size of eQVzz/h, for the isotope's tabulated quadrupole moment Q (Stone, IAEA, INDC(NDS)-0833, 2021). A site's number counts its element's sites in the structure's order.", "Spin–orbit coupling is left out, which can move the gradients at and beside Pt. In our tests it moved some heavy elements' by next to nothing, and Bi's in Bi₂Se₃ by over half.", "We haven't compared a gradient at Pt with measurement, so the known error doesn't cover it.", "The gradients are those of the magnetic state, whose order, uneven filling of the orbitals or slight distortion can give a site a gradient or an asymmetry that the structure's symmetry forbids. Where it makes a site's atoms differ, the largest is given. An NQR line leaves out the hyperfine field of that order, which would split it.", "The remaining notes are on the crystal's structure and ground state.", "The magnetic orders were compared without spin–orbit coupling, which is strong on Pt, and can change which is lowest."], "caution": "Some of these results are doubtful; see the notes after them.", "values": {"sites": {"Pd1": {"Vzz_1e21_V_per_m2": -1.13, "asymmetry": 0.0, "isotope": "105Pd", "quadrupole_coupling_size_MHz": 18.1, "highest_NQR_line_MHz": 5.43}, "Pd2": {"Vzz_1e21_V_per_m2": 0.45, "asymmetry": 0.0, "isotope": "105Pd", "quadrupole_coupling_size_MHz": 7.22, "highest_NQR_line_MHz": 2.16}, "Pt": {"Vzz_1e21_V_per_m2": 0.7, "asymmetry": 0.0, "Vzz_axis": "along c"}}}, "structure": {"cell": {"a": 3.916, "c": 7.842}, "sites": [["Pd", "2a", 0, 0, 0], ["Pd", "4d", 0, 0.5, 0.25], ["Pt", "2b", 0, 0, 0.5]], "relaxed_in": "r²SCAN", "starting_structure": "a calculated one from the Alexandria database"}, "ground_state": {"method": "r²SCAN", "program": "our DFT code", "energy_above_hull_meV_per_atom": 4, "magnetic_order": "ferromagnetic"}, "notes_on_the_results": {"notes": ["By Löwdin's projections in our DFT code, Pt's d orbitals hold 8.96 electrons, and dxy + dx²−y² − (dxz + dyz)/2 − dz² is +0.02, with z along the axis of Vzz. These counts move charge from anions to cations, so they compare only between sites with like neighbours, and to about 0.03 electron. A positive imbalance makes Vzz more positive, but uneven p orbitals, which aren't counted, often outweigh it.", "The gradient at Pd1, Pd2 and Pt is what is left of large parts that cancel. In our repeats of gradients over 0.3 × 10²¹ V/m² that passed our other checks, our DFT code's and VASP's sizes differed by over a quarter at 3 of 36 sites of Pd.", "At Pd1 and Pd2, a coarser mesh of k-points may change the gradient by up to a quarter, or by 0.04 × 10²¹ V/m² where it is small.", "The remaining notes are on the crystal's structure and ground state.", "DFT often gives a metal weak moments that the real one lacks, so this one's may not be real."]}, "run_times": {"this_property": ["Our DFT code, r²SCAN single point with electric field gradients (4 atoms, 16,000 k-points, spin-polarised): 2.7 min on 16 vCPUs (Intel Xeon).", "Our DFT code, r²SCAN single point with electric field gradients on a coarser k-mesh as a check (4 atoms, 6,615 k-points, spin-polarised): 2.1 min on 4 vCPUs (Intel Xeon).", "Our DFT code, r²SCAN single point (4 atoms, 3,456 k-points, spin-polarised): 74 s on 4 vCPUs (Intel Xeon).", "Together these used 56 vCPU-minutes."]}}